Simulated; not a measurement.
{"formula": "TiTaNi14", "space_group": "P4/mmm", "property": "plasma frequency and Fermi velocity", "method": {"name": "r²SCAN", "program": "The DFT code and BoltzTraP2 26.3.1", "known_error": "In our tests on 28 metals, its plasma frequencies missed the measured ones by 13% in the median and were mostly too high, most of all in the magnets Fe and FeSn, at 1.7 and 2.6 times the measured."}, "notes": ["BoltzTraP2 interpolated the bands from 3481 irreducible k-points. The sums over the Fermi surface are at 300 K, without spin–orbit coupling. The plasma frequency is Drude's, unscreened. All electrons are taken to have one mean free path λ, which isn't calculated. Correlations that make electrons heavier are left out.", "These are the figures of the magnetic order that is given, and can change much with that order.", "The remaining notes are on the crystal's structure and ground state.", "r²SCAN can give a metal moments that are too large, or that the real one lacks, and can choose the wrong order."], "caution": "The crystal's structure or ground state is in some doubt; see the notes after the results.", "structure": {"cell": {"a": 5.029, "c": 7.057}, "sites": [["Ti", "1a", 0, 0, 0], ["Ta", "1c", 0.5, 0.5, 0], ["Ni", "1b", 0, 0, 0.5], ["Ni", "1d", 0.5, 0.5, 0.5], ["Ni", "2e", 0, 0.5, 0.5], ["Ni", "2f", 0, 0.5, 0], ["Ni", "8r", 0.2485, 0.2485, 0.2576]], "relaxed_in": "r²SCAN", "starting_structure": "a calculated one from the Alexandria database"}, "values": {"plasma_frequency_eV": 2.81, "rms_fermi_velocity_1e5_m_per_s": 2.18, "resistivity_times_mean_free_path_1e-16_ohm_m2": 18.7, "lowest_plasma_frequency_eV": 2.25, "highest_plasma_frequency_eV": 3.06, "resistivity_times_mean_free_path_along_best_axis_1e-16_ohm_m2": 17.2, "resistivity_times_mean_free_path_along_worst_axis_1e-16_ohm_m2": 22.8, "spin_polarisation_of_current_percent": 32}, "ground_state": {"method": "r²SCAN", "program": "dft", "energy_above_hull_meV_per_atom": 33, "magnetic_order": "ferromagnetic"}, "notes_on_the_results": {"notes": ["The plasma frequency is 3.06 eV in the ab plane and 2.25 along c, with a root mean square of 2.81.", "The resistivity times λ is 17.2 × 10⁻¹⁶ Ω m² in the ab plane and 22.8 along c, with a harmonic mean of 18.7.", "The mean plasma frequency is 2.28 eV for the majority spin and 1.64 eV for the minority spin, which add in squares. In these sums the two spins have 0.08 and 0.63 states per eV and atom, with root-mean-square velocities of 5.42 and 1.35 × 10⁵ m/s. With one relaxation time, the current's spin polarisation is 32%, in favour of the majority spin.", "The remaining notes are on the crystal's structure and ground state.", "In its magnetic order, a distortion shifts atoms by up to 0.01 Å, which is averaged out in the structure that is given."]}, "run_times": {"this_property": ["r²SCAN single point with band energies, 30 runs (16 atoms, 1,176 k-points, spin-polarised): from 67 s (bands at 160 k-points) to 3.1 min (bands at 200 k-points) on 16 vCPUs, summing to 67 min.", "BoltzTraP2, band interpolation and Boltzmann transport, 4 runs (16 atoms, 21 bands): from 6 s (80 irreducible k-points) to 12 s (1,267 irreducible k-points) on 4 vCPUs (AMD EPYC), summing to 31 s.", "BoltzTraP2, band interpolation and Boltzmann transport (16 atoms, 21 bands, 3,481 irreducible k-points): 45 s on 32 vCPUs (AMD EPYC).", "Together these used 18 vCPU-hours."]}}